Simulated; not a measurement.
{"formula": "KPSe2S", "space_group": "Immm", "property": "electric field gradients and quadrupole couplings", "method": {"name": "r²SCAN+rVV10", "program": "dft", "known_error": "In our tests on 74 crystals, 83 quadrupole couplings of various elements lay typically 10% from the measured ones, and within 25% four times in five, though small ones can be far off."}, "notes": ["The gradients are for atoms at rest. Vzz is the tensor's principal value of largest size. A coupling is the size of eQVzz/h, for the isotope's tabulated quadrupole moment Q (Stone, IAEA, INDC(NDS)-0833, 2021).", "The remaining notes are on the crystal's structure and ground state.", "The gap in r²SCAN+rVV10 is typically 20 to 30% too narrow, by our tests."], "structure": {"cell": {"a": 7.134, "b": 8.352, "c": 9.282}, "sites": [["K", "4g", 0, 0.2597, 0], ["P", "4i", 0, 0, 0.3413], ["Se", "8m", 0.2557, 0, 0.2232], ["S", "4h", 0, 0.1871, 0.5]], "relaxed_in": "r²SCAN+rVV10", "starting_structure": "a calculated one, made by putting other elements into a structure from the Materials Project or the Crystallography Open Database and relaxing it with the learned potential PET-OMat"}, "values": {"sites": {"K": {"Vzz_1e21_V_per_m2": 0.71, "asymmetry": 0.04, "Vzz_axis": "along b", "isotope": "39K", "quadrupole_coupling_size_MHz": 1.04, "highest_NQR_line_MHz": 0.52}, "P": {"Vzz_1e21_V_per_m2": -4.34, "asymmetry": 0.52}, "Se": {"Vzz_1e21_V_per_m2": 47.4, "asymmetry": 0.1}, "S": {"Vzz_1e21_V_per_m2": -20.3, "asymmetry": 0.59, "isotope": "33S", "quadrupole_coupling_size_MHz": 34.1, "highest_NQR_line_MHz": 18.0}}}, "ground_state": {"method": "r²SCAN+rVV10", "program": "dft", "energy_above_hull_meV_per_atom": 22, "magnetic_order": "none"}, "run_times": {"this_property": ["r²SCAN+rVV10 single point with electric field gradients (10 atoms, 144 k-points): 21 s on 4 vCPUs (Intel Xeon)."]}}